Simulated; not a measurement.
{"formula": "ZrB2", "space_group": "P6/mmm", "property": "dilute substitutional solute", "of": {"solute": "Sr", "on_the_site_of": "Zr"}, "method": {"name": "r²SCAN supercell, relaxed in a fixed cell and corrected for its strain", "program": "dft", "known_error": "In pure non-magnetic metals, plain r²SCAN missed 22 measured heats of solution by 0.13 eV on average and up to 0.5, 32 changes of volume by 0.6 Å³ and up to 3.8, with transition metals' the worst, and 18 bindings with a vacancy by 0.07 eV and up to 0.2, and all three heats at saturation were 0.3 to 0.7 eV too high; no compound was checked."}, "notes": ["One atom of Sr took the place of one of Zr in a supercell of 81 atoms that repeats every 9.5 Å, and the atoms were relaxed in the fixed cell."], "structure": {"cell": {"a": 3.168, "c": 3.551}, "sites": [["Zr", "1a", 0, 0, 0], ["B", "2d", "1/3", "2/3", 0.5]], "relaxed_in": "r²SCAN", "starting_structure": "a measured one from the Crystallography Open Database"}, "values": {"replaces": "Zr", "heat_of_solution_from_its_element_eV": 1.71, "chemical_potential_of_the_replaced_atom_for_that_heat_from_its_element_eV": -3.19, "heat_of_solution_at_saturation_eV": 2.94, "change_of_volume_Å3_per_solute_atom": 8.8, "strongest_binding_with_a_neighbouring_vacancy_that_is_not_rare_at_that_chemical_potential_eV": null}, "ground_state": {"method": "r²SCAN", "program": "dft", "energy_above_hull_meV_per_atom": 0, "magnetic_order": "none"}, "notes_on_the_results": {"notes": ["With a vacancy of Zr at 3.17 Å, a check fails. It seems to shift the Fermi level of so small a supercell, which can make its energy far too high. So any figure below for the binding energy is only as calculated, and doesn't count as a value.", "Its heat of solution on Zr is 1.71 eV, counted from fcc Sr (space group Fm-3m, ferromagnetic in r²SCAN, unlike the real metal; the moments lower that metal by about 8 meV per Sr atom). That is for the growth of the host that favours the solute most, with a chemical potential, counted from the element at 0 K, of −3.19 eV for Zr, in equilibrium with elemental B. At saturation the heat on Zr is 2.94 eV, with chemical potentials, counted from the elements at 0 K, of 0.00 eV for Sr and −1.96 eV for Zr, in equilibrium with elemental Sr and solid SrB₆ from the Materials Project. The higher the heat at saturation, the less dissolves there. The other elements' sites weren't calculated, and may be cheaper.", "Relaxing moves the nearest atoms: 12 B by 0.06 Å outwards. The Sr stays on the site, and as nearest neighbours has 12 B at 2.61 Å. By the cell's stress and the host's bulk modulus, each atom of Sr would swell the crystal by 8.8 Å³, or 85% of a mean atom's volume. For the fixed cell's strain, 0.05 eV has been taken off its energy there. For a large misfit, larger cells changed the heats by up to 0.2 eV in our three tests, and may change them by more. This state has no moments, and no run started with one on the solute.", "Its binding energy with a vacancy of Zr at 3.17 Å is −0.50 eV, so they repel. There the Sr, which is on Zr, moves 0.14 Å towards the empty site. With other neighbours it is 0.07 eV for B at 2.55 Å and −0.83 eV for Zr at 3.55 Å. Each is counted from the solute and the vacancy in cells of their own, with every cell corrected for its strain. A lone vacancy takes 2.25 eV on Zr and 3.43 eV on B, in the growth for which the heat of solution is given. A kind that takes over 0.3 eV more than the cheapest is rare, and its binding doesn't count.", "No site between the atoms was calculated. Each cell was relaxed again after the Sr, or a lone vacancy's neighbour, had been pushed 0.3 Å off its place, so that no symmetry could hold it. That gained no more than 0.02 eV. A lower form may still have been missed. Zero-point motion and the entropy of vibrations are left out."]}, "run_times": {"this_property": ["Choice of a supercell: 4 s on 16 vCPUs (AMD EPYC).", "r²SCAN single point, 3 runs (3 atoms, 18×18×18 k-mesh): 7 to 8 s each on 4 vCPUs (AMD EPYC), summing to 22 s.", "r²SCAN single point, 12 runs: from 17 s (81 atoms, 3×3×3 k-mesh, spin-polarised) to 2.7 min (80 atoms, 6×6×6 k-mesh) on 16 vCPUs (AMD EPYC), summing to 12 min.", "r²SCAN relaxation in a fixed cell, 18 runs (3×3×3 k-mesh): from 15 s (81 atoms, 4 steps) to 69 s (80 atoms, 5 steps) on 16 vCPUs (AMD EPYC), summing to 12 min.", "Together these used 6.2 vCPU-hours.", "Its runs, timed or not, include those on the perfect crystal, but not any shared ones behind its elements' energies and its competing phases."]}}